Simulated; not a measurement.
{"formula": "YMgPd4Ga2", "space_group": "R-3m", "property": "orbital make-up of the electronic states", "method": {"name": "r²SCAN, with Löwdin's projections of the states", "program": "our DFT code", "known_error": "In our tests on 61 crystals, our DFT code and VASP agreed within 0.05 eV on a centre and 1 point on a share nine times in ten, but another choice of orbitals often changes a share by 10 to 60% of itself, and typically moves a centre by 0.1 eV, or by 0.3 for an early metal's d and 0.7 for a metal's p."}, "notes": ["Our DFT code projects the states on free atoms' orbitals, made orthogonal by Löwdin's method, and our own script averages over energy, so counts and shares are approximate.", "A shell's centre is the mean energy of the middle 80% of its filled states, over all its element's atoms, and its marks are the means around their 10% and 90% points. Its count includes its share of the bonds, so a formally empty shell has one too.", "Energies are from the Fermi level, and states are counted down to −12 eV, or −17 for Y 4d, Ga 4s and Ga 4p. A shell may have gaps between its marks, so its centre is a mean and needn't be a level. Weight in a distant band can pull a mark far out, and the centre too.", "Densities of states are of both spins, and are converged to about 5%, except beside narrow peaks and in dips. Those at the Fermi level are averaged over about 0.1 eV, so beside a steep edge they take in its tail.", "The rest of the states lies in shells that aren't named, such as most elements' outer s, or in no orbital, as between the atoms. Most metals' empty p shells aren't projected on, so their neighbours' counts and shares take in part of that weight.", "The d shell of Y is wide enough to take in part of the neighbours' states, so its weight in the filled states and at the Fermi level can be too high."], "structure": {"cell": {"a": 4.384, "c": 24.097}, "sites": [["Y", "3a", 0, 0, 0], ["Mg", "3b", 0, 0, 0.5], ["Pd", "6c", 0, 0, 0.1273], ["Pd", "6c", 0, 0, 0.395], ["Ga", "6c", 0, 0, 0.2435]], "relaxed_in": "r²SCAN", "starting_structure": "a calculated one from the Alexandria database"}, "values": {"filled_shells": {"Y 4d": {"electrons_per_atom": 1.9, "centre_eV": -2.77, "lower_mark_eV": -6.1, "upper_mark_eV": -0.3}, "Pd 4d": {"electrons_per_atom": 9.4, "centre_eV": -3.44, "lower_mark_eV": -4.8, "upper_mark_eV": -2.2}, "Ga 4s": {"electrons_per_atom": 1.2, "centre_eV": -6.95, "lower_mark_eV": -8.5, "upper_mark_eV": -1.9}, "Ga 4p": {"electrons_per_atom": 2.4, "centre_eV": -3.18, "lower_mark_eV": -5.5, "upper_mark_eV": -0.4}}, "states_at_the_fermi_level_per_eV_per_atom": 0.38, "mean_states_per_eV_per_atom_in_ranges_from_the_fermi_level": {"−1.5 to 0 eV": 0.37, "−0.3 to 0 eV": 0.41, "0 to 0.3 eV": 0.41, "0 to 1.5 eV": 0.43}, "shares_at_the_fermi_level_percent": {"Ga 4p": 31, "Pd 4d": 28, "Y 4d": 19, "Ga 4s": 4, "the rest": 17}, "states_at_the_fermi_level_per_eV_per_atom_of_its_element": {"Y 4d": 0.59, "Pd 4d": 0.21, "Ga 4s": 0.067, "Ga 4p": 0.47}}, "ground_state": {"method": "r²SCAN", "program": "our DFT code", "energy_above_hull_meV_per_atom": 59, "magnetic_order": "none"}, "notes_on_the_results": {"notes": ["Within 1.5 eV of the Fermi level the density of states, per eV and atom and averaged over about 0.1 eV, is highest (0.49) at −0.50 eV. Within 1.5 eV of the Fermi level it is lowest (0.23) at −1.35 eV."]}, "run_times": {"this_property": ["Our DFT code, r²SCAN single point with density of states (8 atoms, 10×10×10 k-mesh, 18×18×18 k-mesh for the density of states): 34 s on 16 vCPUs (AMD EPYC)."]}}